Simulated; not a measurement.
{"formula": "LaTa3O9", "space_group": "Pnma", "property": "point defect", "of": {"defect": "interstitial Ta"}, "method": {"name": "DD-RSH-CAM supercell at one k-point, with the atoms held where r²SCAN left them after a search in PBEsol, and corrected for its size", "program": "VASP 6.6.1, with our DFT code for the band gap and the permittivities, and pydefect 0.10.1 for the correction", "known_error": "This sort of defect wasn't checked systematically, but donors' levels deeper than 0.1 eV were 0.4 eV from measured ones on average, and anion vacancies' 0.2 eV."}, "notes": ["Charges from +5 to +1 were calculated, in a supercell of 104 atoms whose images lie 10.1 Å apart. There, at one mean-value k-point, away from Γ, VASP relaxed 13 defect structures with PBEsol, and then, with r²SCAN, the best at each charge that the defect held. A relaxation stops, often at its first step in the second functional, once it is predicted to gain under 4 meV more in the first or 8 meV in the second, and that gain is counted. One that runs out of steps may have up to 50 meV left. The size correction (after Kumagai and Oba) uses a static permittivity taken as 30 to over 200 by axis. In our DFT code's perturbation theory with r²SCAN a polar vibration is too near zero in frequency to fix the permittivity, and that vibration is taken as real and very soft.", "Only its likeliest places were calculated, so a lower one may have been missed. Only the nearest neighbours are listed, so longer bonds may be left out.", "The remaining notes are on the crystal's structure and ground state.", "In a wide-gap oxide of Ti, V, Nb, Ta, Mo or W, the gap in r²SCAN is typically 0 to 15% below the measured edge of absorption, by our tests."], "caution": "Some of these results are doubtful; see the notes after them.", "values": {"host_band_gap_eV": 5.28, "stable_charges": null, "transition_levels": [{"charges": "+5/+3", "above_valence_band_eV": 3.47, "below_conduction_band_eV": 1.82}, {"charges": "+3/+1", "above_valence_band_eV": null, "below_conduction_band_eV": null}, {"charges": "+1/0", "above_valence_band_eV": null, "below_conduction_band_eV": null}]}, "structure": {"cell": {"a": 6.589, "b": 7.685, "c": 12.528}, "sites": [["La", "4c", 0.0486, 0.25, 0.5231], ["Ta", "4a", 0, 0, 0], ["Ta", "8d", 0.2188, 0.0022, 0.2836], ["O", "4c", 0.1918, 0.25, 0.3186], ["O", "4c", 0.2938, 0.25, 0.7959], ["O", "4c", 0.4364, 0.25, 0.5204], ["O", "8d", 0.0271, 0.0327, 0.1565], ["O", "8d", 0.0899, 0.017, 0.6657], ["O", "8d", 0.2165, 0.5278, 0.4568]], "relaxed_in": "r²SCAN", "starting_structure": "a measured one from the Crystallography Open Database"}, "ground_state": {"method": "r²SCAN", "program": "our DFT code", "energy_above_hull_meV_per_atom": 0, "magnetic_order": "none"}, "notes_on_the_results": {"notes": ["VASP then ran DD-RSH-CAM on four of the defect's structures and on the perfect cell, with the atoms held. Those are the states that were stable in r²SCAN or might become so, with any other spin that lay lowest in PBEsol but that neither of the two could hold, and the hybrid hasn't tested any other charge. The valence-band top is the perfect cell's highest level, moved by r²SCAN's step from its k-point to the true top, and the gap of 5.3 eV is DD-RSH-CAM's by our DFT code. These values leave out spin–orbit coupling, which narrows the ground state's gap by 0.03 eV. DD-RSH-CAM's share of exact exchange falls from 100% at short range to 19% at long range, which is the inverse of the crystal's electronic permittivity, and is half way between at 0.3 Å. Where a band edge is made of d levels whose shell isn't full, DD-RSH-CAM's gap can be far too wide: by 1 to 3 eV in the monoxides from MnO to NiO (Liu et al., 2020, J. Phys.: Condens. Matter 32, 015502). In our tests it is 0.7 eV too wide in TiO₂, whose shell is empty, and in LiCoO₂, whose cobalt has no moment, it is 6.5 eV where HSE06 gives 4.2.", "As the Fermi level rises through the gap, the defect's charge seems to go from +5 to +3, then +1, then 0. (+5/+3) lies 3.47 eV above the valence-band top and 1.82 eV below the conduction-band bottom. It takes more than one electron at once, but there the charge +4 lies 0.07 eV higher, so near that a negative U isn't shown. (+3/+1) isn't settled: at a charge of +2, its electron might trap itself in so polar a crystal, and no distortion that would trap it was calculated. Whatever that state's energy, the charges +3 and +1 cross 5.06 eV above the valence-band top and 0.23 eV below the conduction-band bottom. The charge of +1 may not be stable at all, since the state at a charge of +2 may lie lower. (+1/0) isn't settled: at a charge of 0, its electron might trap itself in so polar a crystal, and no distortion that would trap it was calculated. It isn't known whether the defect can turn negative.", "Counting from the valence-band top, the study from r²SCAN's energies, in HSE06's gap of 4.3 eV, has (+5/+3) at 2.82 eV; (+3/+2) not settled; (+2/+1) not settled; (+1/0) not settled. That puts (+5/+3) 1.48 eV below HSE06's conduction-band bottom. Not all of that study's levels are settled.", "At a charge of +3, it has 7 O at 2.02 to 2.22 Å. At a charge of +1, it has 5 O at 2.04 to 2.26 Å. At a charge of +5, it has 7 O at 1.92 to 2.11 Å.", "Where Ta has a partly filled d or f shell, its levels are less sure, since its structures and spins come from semilocal functionals, and a hybrid too can misplace such a shell. At a charge of +5 the correction for the cell's size is 1.5 eV. It takes the charge as a point, and hasn't been tested here at so high a charge, so what rests on that state is less sure than usual.", "Another form of this crystal is 4 meV per atom lower, so this one may be unstable to a distortion that this supercell can't hold."]}, "run_times": {"this_property": ["Our DFT code, r²SCAN DFPT permittivity and Born charges with their ground state (52 atoms, 18 k-points, further k-points of its own for the field's response): 1.9 min on 16 vCPUs (AMD EPYC).", "Our DFT code, RPA@r²SCAN dielectric matrix at one q-point with its ground state (52 atoms, 2 k-points, 2,646 empty bands, 100 eV screening cutoff): 3.9 min on 16 vCPUs (AMD EPYC).", "Our DFT code, DD-RSH-CAM single point (52 atoms, 8 k-points): 4.4 min on 16 vCPUs (AMD EPYC).", "Our DFT code, r²SCAN single point (52 atoms, 18 k-points): 13 s on 16 vCPUs (AMD EPYC).", "Our DFT code, HSE06 single point (52 atoms, 8 k-points): 3.9 min on 16 vCPUs (AMD EPYC).", "Our DFT code, r²SCAN single point with band energies (52 atoms, 32 k-points, bands at 4 k-points): 14 s on 16 vCPUs (AMD EPYC).", "Our DFT code, r²SCAN DFPT Γ-point phonons, permittivity and Born charges with their ground state (52 atoms, 18 k-points, further k-points of its own for the field's response): 5.3 min on 16 vCPUs (AMD EPYC).", "Our DFT code, r²SCAN DFPT Γ-point phonons with their ground state (52 atoms, 72 k-points): 11 min on 16 vCPUs (AMD EPYC).", "pydefect, finite-size charge corrections, 21 runs: 2 to 5 s each on 4 vCPUs (AMD EPYC), summing to 68 s.", "Its runs, timed or not, include those on the perfect crystal, and the semilocal search for the defect's structures."]}}